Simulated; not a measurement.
{"formula": "FeSb2S4", "space_group": "P2_1/c", "property": "sound speeds, the Debye temperature, and rough estimates of the thermal conductivity", "method": {"name": "Christoffel's equation for sound, starting from the crystal as relaxed in RPBE", "program": "dft", "in_general": "The elastic constants, from strained cells in the ground state's own method, give the speeds and the Debye temperature. Cahill's model gives the conductivity of a glass, and Slack's formula a rough one for the crystal, with no scattering calculated and the anharmonicity guessed from Poisson's ratio. In our test on 51 measured crystals, with r²SCAN's elastic constants, Slack's was typically off by a factor of 2.6, either way. The ground state's own program gives the stresses. Our own scripts fit the elastic constants to them, and apply the published formulas."}, "caution": "Some of these results are doubtful; see the notes after them.", "structure": {"cell": {"a": 3.86, "b": 15.944, "c": 12.134, "beta": 90.19}, "sites": [["Fe", "4e", 0.2105, 0.1807, 0.3373], ["Sb", "4e", 0.2495, 0.0346, 0.6382], ["Sb", "4e", 0.2782, 0.6411, 0.422], ["S", "4e", 0.2209, 0.2107, 0.9714], ["S", "4e", 0.2377, 0.0428, 0.2478], ["S", "4e", 0.2389, 0.5935, 0.023], ["S", "4e", 0.2855, 0.7351, 0.2584]], "relaxed_in": "RPBE", "starting_structure": "a measured one from the Crystallography Open Database"}, "values": {"longitudinal_sound_speed_of_a_polycrystal_in_km/s": null, "shear_sound_speed_of_a_polycrystal_in_km/s": null, "Debye_mean_of_the_sound_speeds_in_km/s": null, "highest_sound_speed_in_any_direction_in_km/s": null, "lowest_sound_speed_in_any_direction_in_km/s": null, "acoustic_impedance_of_a_polycrystal_in_MRayl": null, "Debye_temperature_from_the_elastic_constants_in_K": null, "least_lattice_thermal_conductivity_at_300_K_by_Cahill's_model_in_W/(m_K)": null, "lattice_thermal_conductivity_at_300_K_by_Slack's_formula_in_W/(m_K)": null}, "notes_on_the_results": {"notes": ["Sound, from the elastic constants by the DFT code's RPBE: there are no speeds to give.", "Stiffness: a strain of about 1% moves atoms by up to 0.70 Å, too far for the stresses to be taken as linear in it, so there are no reliable elastic constants. The crystal is very soft along that motion, or unstable. Atoms of the site Fe move furthest, one of them roughly along [01−1], under the strain ε₁ = +1% (x along a and y in the plane of a and b).", "A linear fit to the stresses all the same gives, in GPa, C₁₁ = −27.3, C₁₂ = −15.1, C₁₃ = −9.4, C₂₂ = 5.0, C₂₃ = −1.3, C₃₃ = 17.5, C₄₄ = 10.6, C₅₅ = 18.5, C₆₆ = 5.3, C₁₅ = 0.6, C₂₅ = 0.6, C₃₅ = −0.1, C₄₆ = −0.4 (atoms relaxed under strains of about 1%, x along a and y in the plane of a and b). By those the crystal would be mechanically unstable. These numbers may be far off, and don't count as results."]}, "run_times": {"this_calculation": ["RPBE relaxation in a fixed cell for the elastic constants, 5 runs (56 atoms, 72 k-points, spin-polarised): from 4.5 min (1 step) to 68 min (20 steps) on 16 vCPUs, summing to 2.9 h.", "RPBE relaxation in a fixed cell for the elastic constants, 4 runs (56 atoms, 72 k-points, spin-polarised): from 26 min (7 steps) to 39 min (9 steps) on 32 vCPUs (Intel Xeon), summing to 2.2 h.", "Together these used 116 vCPU-hours."]}}